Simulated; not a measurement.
{"formula": "CaSn5Te6", "space_group": "C2/m", "property": "Seebeck coefficient against doping and temperature", "of": {"carriers": "holes"}, "method": {"name": "Boltzmann equation at a constant relaxation time, on r²SCAN's bands with spin–orbit coupling and without rVV10", "program": "The DFT code and BoltzTraP2 26.3.1", "known_error": "In our tests on 18 doped crystals with gaps under 1 eV in r²SCAN, it missed 76 measured coefficients by 24 μV/K in the median, and nine in ten by under 100."}, "notes": ["BoltzTraP2 interpolated the bands from 524 k-points that symmetry leaves distinct, and misses further points near the edges by about 4 meV.", "The undoped values hang on the gap, and the coefficient above all on the assumption that electrons and holes have the same relaxation time. At 300 K they hold only for a perfect crystal, since a real one's defects can outnumber so few carriers.", "Each mass is that of one parabolic band with as many holes and the same conductivity or Seebeck coefficient. Those are of the holes alone, and count the undoped crystal's own among them.", "The values without an axis are for grains of all orientations side by side. In so low a symmetry the axes are the conductivity's principal ones, which are found anew at each doping and temperature.", "While one sign of carrier conducts, the coefficient depends on how the relaxation time changes with energy, and not on its length. The second set of values has scattering in proportion to the density of states, which in doped crystals missed measurements by more, nearly always falling short, and sometimes had the wrong sign.", "Doping only moves the Fermi level in the static crystal's bands, which is crude at 10²¹ per cm³. Phonon drag and polarons are left out, and whether the crystal can be so doped or so heated isn't calculated.", "The remaining notes are on the crystal's structure and ground state.", "The ground state's two gaps alone don't show whether spin–orbit coupling has inverted the bands.", "Without spin–orbit coupling, a narrow gap in r²SCAN+rVV10 of a compound of Sb, Te, Hg or Tl can be too wide as well as too narrow.", "With spin–orbit coupling a gap in r²SCAN+rVV10 is usually too narrow, unless the bands are inverted, so it needn't be nearer the real one than the gap without."], "caution": "Some of these results are doubtful; see the notes after them.", "values": {"net_doping_per_cm3": [1e+18, 1e+19, 1e+20, 1e+21], "seebeck_coefficient_microvolt_per_K": {"300 K": [238, 156, 95, 39], "600 K": [401, 297, 168, 66], "900 K": [96, 311, 225, 89]}, "seebeck_coefficient_with_scattering_by_density_of_states_microvolt_per_K": {"300 K": [137, 2, 14, -15], "600 K": [245, 98, 15, -10], "900 K": [130, 157, 50, -2]}, "seebeck_coefficient_by_axis_microvolt_per_K": {"best conducting": {"300 K": [229, 144, 88, 33], "600 K": [390, 279, 157, 58], "900 K": [86, 301, 212, 82]}, "second": {"300 K": [241, 149, 100, 42], "600 K": [407, 296, 172, 71], "900 K": [153, 329, 230, 93]}, "third": {"300 K": [259, 197, 99, 43], "600 K": [414, 331, 180, 69], "900 K": [53, 306, 237, 93]}}, "conductivity_over_relaxation_time_1e18_per_ohm_m_s": {"300 K": [0.26, 2.0, 15, 81], "600 K": [0.19, 1.6, 13, 73], "900 K": [0.78, 1.4, 10, 65]}, "conductivity_over_relaxation_time_by_axis_1e18_per_ohm_m_s": {"best conducting": {"300 K": [0.41, 2.9, 19, 88], "600 K": [0.27, 2.1, 16, 80], "900 K": [0.97, 1.8, 13, 71]}, "second": {"300 K": [0.25, 1.9, 13, 79], "600 K": [0.18, 1.5, 12, 73], "900 K": [0.69, 1.3, 10, 65]}, "third": {"300 K": [0.13, 1.2, 12, 74], "600 K": [0.13, 1.1, 10, 67], "900 K": [0.69, 1.2, 8.7, 59]}}, "undoped_seebeck_coefficient_microvolt_per_K": {"300 K": 115, "600 K": 67, "900 K": 41}, "undoped_seebeck_coefficient_with_scattering_by_density_of_states_microvolt_per_K": {"300 K": 234, "600 K": 165, "900 K": 113}, "undoped_seebeck_coefficient_by_axis_microvolt_per_K": {"best conducting": {"300 K": 181, "600 K": 83, "900 K": 25}, "second": {"300 K": 70, "600 K": 109, "900 K": 2}, "third": {"300 K": 22, "600 K": -11, "900 K": 102}}, "undoped_conductivity_over_relaxation_time_1e18_per_ohm_m_s": {"300 K": 0.00062, "600 K": 0.085, "900 K": 0.76}, "undoped_conductivity_over_relaxation_time_by_axis_1e18_per_ohm_m_s": {"best conducting": {"300 K": 0.00091, "600 K": 0.11, "900 K": 0.94}, "second": {"300 K": 0.00062, "600 K": 0.077, "900 K": 0.68}, "third": {"300 K": 0.00034, "600 K": 0.066, "900 K": 0.66}}, "undoped_carriers_of_each_sign_per_cm3": {"300 K": 1300000000000000.0, "600 K": 2.9e+17, "900 K": 3.6e+18}, "fermi_level_below_the_valence_band_top_eV": {"300 K": [0.01, 0.1, 0.22, 0.44], "600 K": [-0.09, 0.04, 0.19, 0.42], "900 K": [-0.14, -0.06, 0.13, 0.39]}, "conductivity_mass_in_electron_masses": {"300 K": [0.11, 0.14, 0.19, 0.35], "600 K": [0.16, 0.18, 0.22, 0.38], "900 K": [0.23, 0.24, 0.27, 0.43]}, "seebeck_mass_in_electron_masses": {"300 K": [0.13, 0.3, 0.73, 1.3], "600 K": [0.4, 0.5, 0.78, 1.1], "900 K": [0.69, 0.72, 0.86, 1.0]}, "highest_power_factor_over_relaxation_time_1e10_W_per_m_K2_s": {"300 K": 13, "600 K": 40, "900 K": 66}, "doping_at_that_power_factor_per_cm3": {"300 K": 1e+20, "600 K": 3e+20, "900 K": 4e+20}, "seebeck_coefficient_at_that_power_factor_microvolt_per_K": {"300 K": 90, "600 K": 113, "900 K": 146}, "with_a_coefficient_of_at_least_100_microvolt_per_K": {"highest_power_factor_over_relaxation_time_1e10_W_per_m_K2_s": {"300 K": 13}, "doping_at_that_power_factor_per_cm3": {"300 K": 9e+19}, "seebeck_coefficient_at_that_power_factor_microvolt_per_K": {"300 K": 100}}, "gap_of_these_bands_eV": 0.35}, "structure": {"cell": {"a": 7.772, "b": 13.464, "c": 7.777, "beta": 109.44}, "sites": [["Ca", "2a", 0, 0, 0], ["Sn", "2d", 0, 0.5, 0.5], ["Sn", "4g", 0, 0.3319, 0], ["Sn", "4h", 0, 0.1641, 0.5], ["Te", "4i", 0.2506, 0, 0.7516], ["Te", "8j", 0.2498, 0.1667, 0.2497]], "relaxed_in": "r²SCAN+rVV10", "starting_structure": "a calculated one from the Alexandria database"}, "ground_state": {"method": "r²SCAN+rVV10", "program": "dft", "energy_above_hull_meV_per_atom": 21, "magnetic_order": "none"}, "notes_on_the_results": {"notes": ["The undoped crystal's own electrons and holes change the coefficient by 10 μV/K or more up to 10¹⁸ per cm³ at 600 K and up to 10¹⁹ at 900 K, and the second set's often at heavier doping and lower temperature too. Those values hang on the gap, and on giving electrons and holes the same relaxation time. r²SCAN usually makes a gap too narrow. HSE06 gives these bands a gap of 0.51 eV.", "The bands have a gap of 0.35 eV, against a gap of 0.52 eV without spin–orbit coupling.", "Within 0.3 eV of their top, the valence bands have maxima at the zone-boundary point k = (0, 1, 0) (one valley), at a point near k = (0.43, 0.77, −0.4) (4 valleys, 0.13 eV lower), at the zone-boundary point k = (0, 1, 0) (one valley, 0.19 eV lower) and at Γ (one valley, 0.29 eV lower). Here k is in the reciprocal axes of the conventional cell. Valleys with a barrier of under 15 meV between them count as one.", "The highest power factor is sought among the dopings of 10¹⁷ to 10²¹ per cm³ that give the coefficient the carriers' own sign, and leave the Fermi level within 0.5 eV of the gap. At 300 K its coefficient is under 100 μV/K in size, so the carriers' own conduction of heat would leave a poor thermoelectric."]}, "run_times": {"this_property": ["r²SCAN single point, 2 runs (12 atoms): 13 s (3×3×3 k-mesh) and 25 s (108 k-points) on 4 vCPUs (AMD EPYC).", "r²SCAN single point with band energies, 2 runs (12 atoms, 4×4×4 k-mesh): 10 s (bands at 35 k-points) and 19 s (bands at 95 k-points) on 16 vCPUs (AMD EPYC).", "r²SCAN+SOC single point with band energies, 5 runs (12 atoms, 60 k-points): from 50 s (bands at 38 k-points) to 3.6 min (bands at 191 k-points) on 16 vCPUs, summing to 9.5 min.", "BoltzTraP2, band interpolation and Boltzmann transport (12 atoms, 11 bands, 524 irreducible k-points): 22 s on 4 vCPUs (AMD EPYC).", "BoltzTraP2, band interpolation and search for valleys (12 atoms, 11 bands, 524 irreducible k-points): 16 s on 4 vCPUs (AMD EPYC).", "Together these used 2.7 vCPU-hours."]}}